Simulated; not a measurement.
{"formula": "Pd4Ag3Bi", "space_group": "I4/mmm", "property": "orbital make-up of the electronic states", "method": {"name": "r²SCAN, with Löwdin's projections of the states", "program": "our DFT code", "known_error": "In our tests on 61 crystals, our DFT code and VASP agreed within 0.05 eV on a centre and 1 point on a share nine times in ten, but another choice of orbitals often changes a share by 10 to 60% of itself, and typically moves a centre by 0.1 eV, or by 0.3 for an early metal's d and 0.7 for a metal's p."}, "notes": ["Our DFT code projects the states on free atoms' orbitals, made orthogonal by Löwdin's method, and our own script averages over energy, so counts and shares are approximate.", "A shell's centre is the mean energy of the middle 80% of its filled states, over all its element's atoms, and its marks are the means around their 10% and 90% points. Its count includes its share of the bonds, so a formally empty shell has one too.", "Energies are from the Fermi level, and states are counted down to −12 eV, or −17 for Bi 6s and Bi 6p. A shell may have gaps between its marks, so its centre is a mean and needn't be a level. Weight in a distant band can pull a mark far out, and the centre too.", "Densities of states are of both spins, and are converged to about 5%, except beside narrow peaks and in dips. Those at the Fermi level are averaged over about 0.1 eV, so beside a steep edge they take in its tail.", "The rest of the states lies in shells that aren't named, such as most elements' outer s, or in no orbital, as between the atoms. Most metals' empty p shells aren't projected on, so their neighbours' counts and shares take in part of that weight.", "These states are calculated without spin–orbit coupling, which would split Bi 6p."], "caution": "The crystal's structure or ground state is in some doubt; see the notes after the results.", "values": {"filled_shells": {"Pd 4d": {"electrons_per_atom": 9.4, "centre_eV": -2.56, "lower_mark_eV": -4.8, "upper_mark_eV": -1.3}, "Ag 4d": {"electrons_per_atom": 9.8, "centre_eV": -4.49, "lower_mark_eV": -5.5, "upper_mark_eV": -2.4}, "Bi 6s": {"electrons_per_atom": 1.7, "centre_eV": -11.57, "lower_mark_eV": -12.3, "upper_mark_eV": -3.9}, "Bi 6p": {"electrons_per_atom": 3.2, "centre_eV": -4.24, "lower_mark_eV": -6.1, "upper_mark_eV": -0.7}}, "states_at_the_fermi_level_per_eV_per_atom": 0.32, "mean_states_per_eV_per_atom_in_ranges_from_the_fermi_level": {"−1.5 to 0 eV": 0.65, "−0.3 to 0 eV": 0.33, "0 to 0.3 eV": 0.36, "0 to 1.5 eV": 0.32}, "shares_at_the_fermi_level_percent": {"Pd 4d": 41, "Bi 6p": 20, "Ag 4d": 6, "Bi 6s": 4, "the rest": 28}, "states_at_the_fermi_level_per_eV_per_atom_of_its_element": {"Pd 4d": 0.26, "Ag 4d": 0.054, "Bi 6s": 0.1, "Bi 6p": 0.52}}, "structure": {"cell": {"a": 4.761, "c": 12.005}, "sites": [["Pd", "8g", 0, 0.5, 0.1255], ["Ag", "2a", 0, 0, 0], ["Ag", "4e", 0, 0, 0.2442], ["Bi", "2b", 0, 0, 0.5]], "relaxed_in": "r²SCAN", "starting_structure": "a calculated one from the Alexandria database"}, "ground_state": {"method": "r²SCAN", "program": "our DFT code", "energy_above_hull_meV_per_atom": 21, "magnetic_order": "none"}, "notes_on_the_results": {"notes": ["Within 1.5 eV of the Fermi level the density of states, per eV and atom and averaged over about 0.1 eV, is highest (2.15) at the lower end of that range. Within 1.5 eV of the Fermi level it is lowest (0.23) at the upper end of that range.", "The remaining notes are on the crystal's structure and ground state.", "The crystal's relaxation moved far from the starting structure."]}, "run_times": {"this_property": ["Our DFT code, r²SCAN single point with density of states (8 atoms, 8×8×8 k-mesh, 15×15×15 k-mesh for the density of states): 19 s on 16 vCPUs (AMD EPYC)."]}}